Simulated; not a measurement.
{"formula": "CdSiP2", "space_group": "I-42d", "property": "dielectric response", "method": {"name": "r²SCAN perturbation theory, at 0 K", "program": "dft", "known_error": "In our tests against measurements, in r²SCAN, electronic permittivities of main-group and closed-shell compounds were typically 4% too high (65 crystals), and static ones under 20 were 4% off (85, mostly measured at room temperature)."}, "notes": ["The indices and the reflectance, at normal incidence, hold well below the gap and above the vibrations, and the polarisability is by Clausius and Mossotti's relation. A single permittivity is a mean over directions, and the single index and the reflectance follow from the mean electronic permittivity. The principal indices are listed lowest first, and the birefringence is their spread.", "Tensors have x along a and y in the plane of a and b, and a Born tensor is that of the atom at its site's listed position, with a row for each direction of the field.", "The listed frequencies are harmonic, at Γ and transverse, with each degenerate set given once. Stability away from Γ wasn't calculated.", "The static permittivity is for a cell that keeps its shape, so it leaves out any part from a piezoelectric strain.", "The remaining notes are on the crystal's structure and ground state.", "The gap in r²SCAN is typically 20 to 30% too narrow, by our tests."], "values": {"static_permittivity": 12.1, "electronic_permittivity": 9.61, "ionic_permittivity": 2.52, "refractive_index": 3.1, "principal_refractive_indices": [3.068, 3.116, 3.116], "birefringence": 0.048, "reflectance_below_the_gap": 0.262, "electronic_polarisability_Å3_per_formula_unit": 15.0, "static_permittivity_tensor": [[12.3, 0, 0], [0, 12.3, 0], [0, 0, 11.8]], "electronic_permittivity_tensor": [[9.71, 0, 0], [0, 9.71, 0], [0, 0, 9.41]], "born_charges_e": [{"site": "Cd", "mean": 2.01, "tensor": [[2.18, -0.02, 0], [0.02, 2.18, 0], [0, 0, 1.68]]}, {"site": "Si", "mean": 2.34, "tensor": [[2.27, -0.11, 0], [0.11, 2.27, 0], [0, 0, 2.49]]}, {"site": "P", "mean": -2.18, "tensor": [[-2.17, 0, 0], [0, -2.28, 0.38], [0, 0.25, -2.08]]}], "infrared_active_frequencies_cm-1": [69, 110, 154, 250, 279, 296, 447, 478, 478], "permittivity_that_each_adds": [0.03, 0.1, 0.56, 0.14, 0.22, 0.39, 0.15, 0.29, 0.63], "other_optical_frequencies_cm-1": [88, 295, 315, 322, 382, 442], "highest_polar_longitudinal_frequency_cm-1": 503}, "measured": ["Measured: refractive index 3.414 (at 632.8 nm, in the basal plane, 300 K).", "Measured: size of the birefringence 0.05 (chalcopyrite, at 1000 nm).", "Measured: size of the birefringence 0.051 (chalcopyrite, at 2066 nm, 300 K)."], "structure": {"cell": {"a": 5.696, "c": 10.476}, "sites": [["Cd", "4a", 0, 0, 0], ["Si", "4b", 0, 0, 0.5], ["P", "8d", 0.2963, 0.25, 0.125]], "relaxed_in": "r²SCAN", "starting_structure": "a calculated one from the Open Quantum Materials Database"}, "ground_state": {"method": "r²SCAN", "program": "dft", "energy_above_hull_meV_per_atom": 0, "magnetic_order": "none"}, "notes_on_the_results": {"notes": ["Of the 2.52 that the ions add to the mean permittivity, 0.63 comes from the vibration at 478 cm⁻¹ (kinetic energy 53% Si and 47% P), 0.56 from that at 154 cm⁻¹ (36% Cd, 34% P and 30% Si) and 0.39 from that at 296 cm⁻¹ (85% P). The lowest vibration that adds 0.1 or more is at 110 cm⁻¹ (38% Cd, 33% Si and 29% P), and adds 0.10. The polar vibrations' mean frequency, weighted by what each adds and taken over inverse squares, is 231 cm⁻¹. That leaves out those under 110 cm⁻¹, which together add only 0.03.", "The lowest optical vibration's kinetic energy is 83% Cd and 15% P, and the highest one's 53% Si and 47% P."]}, "run_times": {"this_property": ["r²SCAN DFPT Γ-point phonons, permittivity and Born charges with their ground state (8 atoms, 5×5×5 k-mesh, 6×6×6 k-mesh for the field's response in a reduced basis): 1.7 min on 16 vCPUs (Intel Xeon)."]}}